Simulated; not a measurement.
{"formula": "ZnNpF6", "space_group": "Fm-3m", "property": "Mössbauer parameters", "of": {"nucleus": "237Np"}, "method": {"name": "r²SCAN", "program": "dft", "known_error": "In our tests its isomer shifts missed 6 measured ones by 6 mm/s on average, of a range of 92."}, "notes": ["The parameters are for atoms at rest. They are calculated with harder PAW data than usual. Velocities are for the γ ray of 59.54 keV. They are calculated without the U, on the structure and in the magnetic order that r²SCAN+U gave.", "The isomer shift is against NpAl₂, from the density at the nucleus by a straight line that is fitted to the measured shifts of 6 sites. So few sites, of which only one is in a metal, make the known error itself unsure. The one of Np(VI) was missed by 16 mm/s when it was left out of the fit.", "The remaining notes are on the crystal's structure and ground state.", "The ground state's moments on neptunium are the spins alone, without the orbital moments that spin–orbit coupling brings. The real moments on neptunium, and their order, may be quite different, or they may vanish.", "With spin–orbit coupling a gap in r²SCAN+U is usually too narrow, so it needn't be nearer the real one than the gap without.", "r²SCAN+U can choose the wrong magnetic order, or give one to a crystal that really has none."], "caution": "The crystal's structure or ground state is in some doubt; see the notes after the results.", "values": {"sites": {"Np": {"isomer_shift_mm_per_s": -5, "quadrupole_coupling_mm_per_s": 0}}}, "structure": {"cell": {"a": 8.373}, "sites": [["Zn", "4a", 0, 0, 0], ["Np", "4b", 0.5, 0.5, 0.5], ["F", "24e", 0.2406, 0, 0]], "relaxed_in": "r²SCAN+U (U = 1 eV on Np)", "starting_structure": "a calculated one from the Alexandria database"}, "ground_state": {"method": "r²SCAN+U", "program": "dft", "energy_above_hull_meV_per_atom": 49, "magnetic_order": "ferromagnetic", "kind_of_order_is_decided_in_this_method": false}, "notes_on_the_results": {"notes": ["No hyperfine field is given, since at Np it usually comes mostly from the 5f electrons' orbital moment, which needs spin–orbit coupling.", "The remaining notes are on the crystal's structure and ground state.", "The magnetic order is undecided, since the lowest states are too close to rank with confidence.", "The gap depends on the order: in r²SCAN+U and on the same k-points, another state, with opposed spins and no net moment, has a gap that is 0.11 eV wider.", "The electrons with a U may settle in several states, and this is the lowest that a search found in this cell."]}, "run_times": {"this_property": ["r²SCAN single point, 2 runs (8 atoms, spin-polarised): 7 s (4×4×4 k-mesh) and 22 s (7×7×7 k-mesh) on 4 vCPUs.", "r²SCAN single point with electric field gradients (8 atoms, 7×7×7 k-mesh, spin-polarised, 800 eV cutoff): 30 s on 4 vCPUs (Intel Xeon).", "Together these used 3.9 vCPU-minutes."]}}